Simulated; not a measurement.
{"formula": "Ba6Ag3Zn", "space_group": "P2_1/m", "property": "magnetic ground state among collinear orders", "method": {"name": "r²SCAN", "program": "dft", "known_error": "On metals with no moment on V to Ni or in an f shell in our tests, it told rightly whether a magnet has a net moment or is an antiferromagnet in 4 of 7, gave moments to 7 of 18 that have no magnetic order, and made weak magnets' moments several times too large. Its competing phases and elements may have used any of our builds. Put on one zero, their energies agreed within 0.13 meV per atom in nine of ten, but about one magnetic run in fifty ended in another state."}, "notes": ["The moments are spins alone, and a site's is that within a sphere whose radius is about 0.4 of its atom's shortest bond.", "A label such as Ba1 counts that element's sites, in the structure's order.", "r²SCAN can give a metal moments that are too large, or that the real one lacks, and can choose the wrong order."], "caution": "Some of these results are doubtful; see the notes after them.", "values": {"magnetic_order": "ferromagnetic", "kind_of_order_is_decided_in_this_method": false, "net_moment_μB_per_formula_unit": 0.24, "magnetisation_T": 0.007, "site_moments_μB": {"Ba1": 0.04, "Zn": -0.07}, "spin_polarisation_at_fermi_level_percent": -19, "list_of_orders": [{"order": "parallel spins", "energy_meV_per_magnetic_atom": 0}, {"order": "no moments", "energy_meV_per_magnetic_atom": 51}]}, "structure": {"cell": {"a": 12.921, "b": 4.72, "c": 15.398, "beta": 112.76}, "sites": [["Ba", "2e", 0.02, 0.25, 0.39], ["Ba", "2e", 0.0589, 0.25, 0.9025], ["Ba", "2e", 0.3942, 0.25, 0.5807], ["Ba", "2e", 0.6561, 0.25, 0.9048], ["Ba", "2e", 0.6652, 0.25, 0.2001], ["Ba", "2e", 0.7387, 0.25, 0.6805], ["Ag", "2e", 0.1705, 0.25, 0.1505], ["Ag", "2e", 0.4335, 0.25, 0.9768], ["Ag", "2e", 0.8069, 0.25, 0.4684], ["Zn", "2e", 0.4219, 0.25, 0.2732]], "relaxed_in": "r²SCAN", "starting_structure": "a calculated one from the Alexandria database"}, "ground_state": {"method": "r²SCAN", "program": "dft", "energy_above_hull_meV_per_atom": 54}, "notes_on_the_results": {"notes": ["By their coarse meshes of k-points, the list's energies can be several meV off.", "The polarisation is averaged over about 0.1 eV, and is negative since it favours the minority spin.", "The magnetic order is undecided, since no order with opposed spins was tried. The values are for parallel spins.", "This is the lowest state found from two collinear starts. The list's distances and energies, per Zn, are from rougher runs with fewer k-points, on the structure relaxed from parallel spins. With the two compared states relaxed and with the full k-points, the best other state lies 27 meV per Zn higher."]}}